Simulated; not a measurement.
{"formula": "C6H8CuIN2", "space_group": "P2_1/c", "property": "band gap", "method": {"name": "HSE06, without phonons or spin–orbit coupling, but for the values that name the coupling", "program": "dft", "known_error": "In our tests on 80 compounds of Cu or Ag, HSE06 missed the measured gap by 0.35 eV on average, and was usually too narrow."}, "notes": ["The change that spin–orbit coupling makes to the gap is from HSE06 made self-consistent with it.", "Coordinates of k are in the reciprocal axes of the conventional cell.", "The remaining notes are on the crystal's structure and ground state.", "Another structure of this formula may hold other molecules, as an isomer does, and then isn't a form of the same compound.", "r²SCAN binds monovalent Cu in halides too weakly against divalent Cu and the metal, by 0.3 to 0.5 eV for each Cu atom in our tests against measurement. So it makes the real CuCl, CuBr and CuI unstable, and halides with less Cu too stable."], "structure": {"cell": {"a": 4.001, "b": 26.951, "c": 7.487, "beta": 95.84}, "sites": [["N", "4e", 0.215, 0.0878, 0.3027], ["N", "4e", 0.2532, 0.1811, 0.1473], ["H", "4e", 0.084, 0.1688, 0.7923], ["H", "4e", 0.0915, 0.5681, 0.4259], ["H", "4e", 0.219, 0.622, 0.6788], ["H", "4e", 0.2323, 0.699, -0.0205], ["H", "4e", 0.2859, 0.6841, 0.6097], ["H", "4e", 0.4316, 0.2399, 0.4557], ["H", "4e", 0.2449, 0.7317, 0.1858], ["H", "4e", 0.5251, 0.1158, 0.5167], ["Cu", "4e", 0.2251, 0.0188, 0.405], ["C", "4e", 0.0552, 0.0979, 0.1411], ["C", "4e", 0.0765, 0.1445, 0.0623], ["C", "4e", 0.0974, 0.6551, 0.6195], ["C", "4e", 0.3936, 0.1245, 0.3865], ["C", "4e", 0.4113, 0.1714, 0.3099], ["C", "4e", 0.3968, 0.7126, 0.0941], ["I", "4e", 0.305, 0.0284, 0.7517]], "relaxed_in": "r²SCAN+rVV10", "starting_structure": "a measured one from the Crystallography Open Database"}, "values": {"band_gap_eV": 1.78, "gap_type": "indirect", "valence_top_at": "Γ", "conduction_bottom_at": "zone-boundary point k = (0.5, 0, 0)", "least_direct_gap_eV": 2.23, "least_direct_gap_at": "Γ", "band_gap_with_spin_orbit_eV": 1.69, "least_direct_gap_with_spin_orbit_eV": 2.15}, "ground_state": {"method": "r²SCAN+rVV10", "program": "dft", "energy_above_hull_meV_per_atom": 181, "band_gap_eV": 0.89, "band_gap_with_spin_orbit_eV": 0.84, "magnetic_order": "none"}, "notes_on_the_results": {"notes": ["The remaining notes are on the crystal's structure and ground state.", "Its volume ends 7% smaller than in the measured structure from which it began. The calculation leaves out thermal and zero-point expansion.", "Another structure of this formula, a measured one (COD 7040838) in space group P2_1/c too but with its atoms arranged differently, lies 8 meV per atom below the crystal."]}, "run_times": {"this_property": ["HSE06 single point with band energies (72 atoms, 12 k-points, bands at 6 k-points): 40 s on 32 vCPUs (AMD EPYC).", "HSE06 single point (72 atoms, 8 k-points): 27 s on 32 vCPUs (AMD EPYC).", "HSE06+SOC single point (72 atoms, 8 k-points): 2.8 min on 32 vCPUs (AMD EPYC).", "Together these used 2.1 vCPU-hours."]}}